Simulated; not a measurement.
{"material": "amorphous SiO₂/largely crystalline HfO₂ with an oxide layer of 75% Te and 25% Ga", "family": "dipole layers between amorphous silica and largely crystalline hafnia", "design": {"dopant": "Ga", "codopant": "Te", "share": 75}, "added_cations_1e14_per_cm2": {"Ga": 1.81, "Te": 5.44}, "method": "Learned potentials made this structure. NEP89 quenched the two films, and PET-MAD relaxed them, and then, with every mass set to 25 u, melted the middle of the stack at 5000 K, held it at 3200 K for 4.5 ps, cooled it to 1400 K in 9 ps and then to 100 K, and relaxed it. r²SCAN at 500 eV (PAW, Γ point, dipole correction) then relaxed it for up to 12 steps, towards 0.12 eV/Å. Atoms tagged 0 stayed where the potentials put them, and those tagged 2 moved as one body. The undoped stacks' and crystalline oxides' values were calculated beforehand in the DFT code, with the same PAW files. A threshold shift is the vacuum step of a blank, which is the same stack with a layer of HfO₂, less this stack's.", "check_against_measurements": "This method missed its check: for six elements, differences between mean shifts were 0.32 V off, where 0.25 was allowed and predicting no change gives 0.44. That supports a large change's direction, and not its size. The other quantities are unchecked. No measured shift was compared for Ga. No measured shift was compared for Te.", "limits": "There is no silicon channel, gate metal or fixed charge, and the layer was put at the interface by hand. The potentials have no explicit long-range electrostatics. PET-MAD's energies favour large dipoles more than r²SCAN's do, so it probably exaggerates differences between layers. The slab's free faces can set its gap. The melt's height is fixed by an assumed volume for each oxide, which the added thickness mostly repeats.", "note": "This is one small glass. Its step scatters from glass to glass by 0.6 to 1.2 V, depending on the layer, so only the mean of many is a prediction. A state's shares are as the DFT code divides it among the atoms, and another division would give other shares.", "zero_of_the_shifts": "The blank only adds HfO₂ to HfO₂, which should shift nothing, yet its vacuum step lies 0.26 ± 0.05 V from that of the stack with no layer, for an unknown cause. So the zero of these shifts is unsure by about that much, and those from the blank were mostly more negative than the measured ones.", "threshold_shift_of_all_cells_V": {"mean": -0.64, "standard_error": 0.068, "cells": 127, "mean_from_the_stack_with_no_layer": -0.374}, "r2SCAN": {"vacuum_step_hafnia_less_silica_eV": -0.712, "slab_gap_eV": 3.722, "highest_filled_state_shares": {"Si": 0.0, "O": 0.95, "Hf": 0.04, "Te": 0.0, "Ga": 0.0}, "lowest_empty_state_shares": {"Si": 0.01, "O": 0.46, "Hf": 0.05, "Te": 0.48, "Ga": 0.0}, "threshold_shift_V": -0.814, "largest_force_left_eV_per_angstrom": 0.087, "dopants": {"Ga": {"effective_coordination_number": 4.84, "oxygen_bond_angstrom": 1.92, "share_of_its_oxygens_on_Si": 0.0, "share_of_its_oxygens_on_Hf": 1.0}, "Te": {"effective_coordination_number": 3.01, "oxygen_bond_angstrom": 1.887, "share_of_its_oxygens_on_Si": 0.32, "share_of_its_oxygens_on_Hf": 0.53}}, "Si_O_Si_bridges": 44, "oxygens_on_one_Si": 8, "O_O_bonds": 0}, "structure_from_the_learned_potentials": {"cell_angstrom": [10.5, 10.5, 30.0], "elements": "Si Si O O Si O Si O Si Si O O O O O O Si O O Si O O Si O O O O O Si O O O O Si O O Si Si O O Si O Si Si O O Si Si O O O O O O Si O O O O O O O Si O O Si O Si Si O O Si O O O Hf Hf O Hf Hf O Hf Hf O O O O O O Hf O O O O O O O O O Hf Hf O O O Hf Hf O O O Hf O O O O Hf O Hf O O Hf Hf O Hf Hf Hf Hf O O O O O Hf O Hf O O O O O Hf O O O Hf Te O Ga O Te O Ga O Te Te O O O O O O O Te Te O O O O", "tags": "10101111000111100010000110110000000110011110001110101001110001100001000111221222111212212211122122212112111212222121112212112121112222112121112211111111111111111111111", "positions_angstrom": [[10.361, 5.108, 10.956], [3.743, 7.962, 6.303], [9.206, 8.128, 13.466], [6.683, 7.696, 8.198], [8.836, 7.852, 15.027], [1.285, 7.924, 9.588], [6.144, 9.697, 12.169], [2.687, 5.586, 9.323], [7.82, 4.75, 7.356], [2.595, 2.684, 7.633], [5.491, 1.182, 6.47], [7.178, 6.204, 17.287], [7.179, 7.928, 15.09], [5.097, 0.26, 12.893], [5.936, 9.862, 10.559], [7.615, 5.301, 8.875], [2.109, 6.927, 8.613], [10.08, 1.79, 8.469], [6.184, 6.728, 10.619], [6.416, 6.373, 9.083], [4.412, 10.348, 8.432], [3.906, 3.559, 7.952], [4.159, 0.345, 6.895], [7.717, 9.989, 12.444], [5.746, 8.184, 12.666], [9.396, 4.462, 7.193], [4.347, 2.842, 12.755], [4.2, 1.261, 10.666], [6.806, 7.455, 6.587], [1.114, 6.364, 7.481], [6.284, 1.548, 8.966], [2.072, 2.208, 9.069], [2.573, 7.153, 5.451], [4.028, 4.717, 9.073], [5.128, 5.672, 8.42], [0.151, 3.819, 10.029], [10.148, 7.9, 9.695], [6.64, 1.864, 7.401], [7.368, 5.939, 6.331], [1.212, 5.462, 11.793], [0.791, 1.191, 12.494], [8.061, 3.692, 14.243], [9.244, 9.336, 12.391], [9.496, 8.738, 6.659], [3.752, 9.564, 6.003], [1.523, 3.654, 6.959], [3.973, 1.31, 12.272], [0.564, 2.305, 9.627], [4.56, 4.177, 10.502], [0.493, 5.216, 5.263], [6.759, 3.33, 11.781], [6.892, 3.44, 7.124], [0.847, 0.811, 15.651], [9.544, 8.254, 8.22], [1.056, 6.641, 5.889], [9.821, 6.363, 10.112], [9.547, 8.859, 10.858], [0.486, 1.349, 10.903], [3.296, 7.754, 7.868], [2.926, 1.389, 6.742], [8.011, 1.134, 7.003], [10.302, 10.458, 12.894], [5.276, 3.929, 11.937], [10.473, 7.84, 5.706], [5.292, 7.533, 5.971], [9.605, 1.288, 6.975], [10.063, 10.273, 6.593], [5.228, 0.51, 9.655], [0.107, 3.94, 6.255], [7.954, 8.522, 6.116], [10.096, 2.412, 5.867], [5.24, 6.838, 11.915], [0.27, 2.505, 13.285], [0.428, 9.27, 21.105], [1.856, 4.035, 22.92], [8.576, 0.534, 24.302], [1.984, 2.305, 19.332], [4.574, 7.54, 22.726], [3.329, 0.536, 24.311], [5.99, 2.286, 23.201], [3.651, 7.019, 11.605], [4.666, 0.563, 20.559], [9.508, 0.467, 16.369], [9.826, 4.039, 22.715], [2.946, 7.139, 19.564], [9.825, 0.537, 22.719], [4.625, 2.29, 24.678], [5.041, 9.146, 18.728], [4.575, 0.54, 22.723], [0.742, 5.786, 23.201], [9.31, 6.379, 15.44], [8.088, 1.104, 15.143], [0.52, 2.219, 21.073], [9.824, 7.538, 22.716], [1.855, 7.538, 22.921], [7.732, 3.401, 16.831], [9.873, 2.289, 24.675], [7.433, 9.287, 24.725], [7.432, 5.782, 24.73], [9.488, 4.918, 16.79], [5.99, 9.286, 23.203], [3.294, 9.417, 20.752], [8.564, 2.346, 20.366], [2.182, 2.287, 24.737], [1.8, 9.015, 19.503], [9.803, 0.621, 20.404], [3.333, 2.185, 20.794], [2.183, 9.287, 24.736], [8.967, 0.989, 18.21], [3.327, 7.537, 24.313], [7.104, 0.536, 22.91], [4.575, 4.044, 22.726], [1.855, 0.537, 22.923], [5.789, 2.282, 21.119], [0.742, 2.286, 23.205], [2.227, 2.533, 17.288], [9.609, 7.524, 20.668], [5.261, 5.776, 21.097], [9.874, 9.283, 24.676], [8.578, 7.533, 24.302], [9.654, 4.072, 20.561], [7.431, 2.284, 24.724], [7.283, 2.285, 18.714], [4.637, 7.656, 20.55], [0.741, 9.286, 23.204], [1.556, 5.672, 19.07], [7.105, 4.037, 22.911], [5.823, 9.31, 21.154], [8.415, 5.879, 20.736], [6.486, 7.388, 19.566], [7.101, 7.534, 22.918], [3.327, 4.036, 24.312], [9.874, 5.784, 24.673], [8.578, 4.034, 24.3], [3.698, 0.878, 18.719], [8.628, 9.268, 20.107], [4.624, 5.787, 24.687], [0.599, 3.809, 19.204], [2.182, 5.787, 24.732], [4.644, 3.9, 20.601], [10.221, 3.138, 16.124], [0.792, 5.545, 17.253], [4.626, 9.289, 24.682], [5.988, 5.784, 23.209], [1.458, 2.608, 15.588], [2.471, 9.212, 17.592], [6.877, 9.253, 19.542], [8.79, 4.672, 18.686], [6.766, 2.422, 15.528], [0.935, 0.459, 19.211], [7.181, 5.679, 19.19], [1.386, 8.268, 12.696], [8.569, 3.01, 12.597], [5.985, 6.67, 15.882], [0.534, 5.759, 20.991], [9.336, 9.057, 16.006], [4.706, 7.897, 16.373], [2.43, 0.99, 12.7], [9.17, 4.717, 12.008], [6.198, 4.044, 19.209], [5.342, 5.398, 12.713], [2.202, 6.701, 12.898], [4.132, 10.03, 17.323], [6.507, 0.59, 19.451], [6.147, 1.485, 17.095], [0.376, 7.538, 19.124], [3.091, 4.32, 19.375]]}, "structure_after_r2SCAN": {"cell_angstrom": [10.5, 10.5, 30.0], "elements": "Si Si O O Si O Si O Si Si O O O O O O Si O O Si O O Si O O O O O Si O O O O Si O O Si Si O O Si O Si Si O O Si Si O O O O O O Si O O O O O O O Si O O Si O Si Si O O Si O O O Hf Hf O Hf Hf O Hf Hf O O O O O O Hf O O O O O O O O O Hf Hf O O O Hf Hf O O O Hf O O O O Hf O Hf O O Hf Hf O Hf Hf Hf Hf O O O O O Hf O Hf O O O O O Hf O O O Hf Te O Ga O Te O Ga O Te Te O O O O O O O Te Te O O O O", "tags": "10101111000111100010000110110000000110011110001110101001110001100001000111221222111212212211122122212112111212222121112212112121112222112121112211111111111111111111111", "positions_angstrom": [[10.383, 5.098, 10.972], [3.743, 7.962, 6.303], [9.192, 8.086, 13.452], [6.683, 7.696, 8.198], [8.978, 7.771, 15.04], [1.286, 7.93, 9.578], [6.154, 9.677, 12.159], [2.687, 5.586, 9.317], [7.82, 4.75, 7.356], [2.595, 2.684, 7.633], [5.491, 1.182, 6.47], [7.441, 5.859, 17.205], [7.352, 7.968, 15.358], [5.101, 0.24, 12.876], [5.936, 9.846, 10.551], [7.615, 5.301, 8.875], [2.109, 6.927, 8.613], [10.08, 1.79, 8.469], [6.19, 6.729, 10.619], [6.416, 6.373, 9.083], [4.412, 10.348, 8.432], [3.906, 3.559, 7.952], [4.159, 0.345, 6.895], [7.721, 9.973, 12.435], [5.77, 8.166, 12.682], [9.396, 4.462, 7.193], [4.372, 2.829, 12.751], [4.21, 1.259, 10.66], [6.806, 7.455, 6.587], [1.114, 6.364, 7.481], [6.284, 1.548, 8.966], [2.072, 2.208, 9.069], [2.573, 7.153, 5.451], [4.028, 4.717, 9.073], [5.128, 5.672, 8.42], [0.152, 3.785, 10.066], [10.152, 7.888, 9.694], [6.64, 1.864, 7.401], [7.368, 5.939, 6.331], [1.254, 5.458, 11.778], [0.797, 1.15, 12.465], [8.108, 3.493, 14.206], [9.243, 9.304, 12.393], [9.496, 8.738, 6.659], [3.752, 9.564, 6.003], [1.523, 3.654, 6.959], [3.984, 1.305, 12.262], [0.569, 2.282, 9.635], [4.551, 4.172, 10.502], [0.493, 5.216, 5.263], [6.775, 3.344, 11.757], [6.892, 3.44, 7.124], [1.051, 0.764, 15.48], [9.544, 8.254, 8.22], [1.056, 6.641, 5.889], [9.853, 6.342, 10.102], [9.528, 8.835, 10.851], [0.507, 1.277, 10.871], [3.296, 7.754, 7.868], [2.926, 1.389, 6.742], [8.011, 1.134, 7.003], [10.31, 10.422, 12.879], [5.292, 3.923, 11.927], [10.473, 7.84, 5.706], [5.292, 7.533, 5.971], [9.605, 1.288, 6.975], [10.063, 10.273, 6.593], [5.233, 0.503, 9.655], [0.107, 3.94, 6.255], [7.954, 8.522, 6.116], [10.096, 2.412, 5.867], [5.244, 6.833, 11.912], [0.245, 2.49, 13.196], [0.423, 9.028, 20.949], [1.831, 3.785, 22.779], [8.551, 0.284, 24.161], [1.975, 2.076, 19.236], [4.549, 7.29, 22.586], [3.304, 0.286, 24.171], [5.965, 2.036, 23.06], [3.66, 7.041, 11.59], [4.694, 0.326, 20.419], [9.735, 0.347, 16.324], [9.802, 3.788, 22.575], [2.929, 6.907, 19.415], [9.8, 0.287, 22.579], [4.6, 2.04, 24.537], [5.024, 8.984, 18.566], [4.55, 0.29, 22.583], [0.718, 5.536, 23.061], [9.31, 6.22, 15.318], [8.237, 0.802, 15.126], [0.51, 1.939, 20.93], [9.799, 7.288, 22.576], [1.83, 7.288, 22.781], [7.582, 3.134, 16.653], [9.848, 2.039, 24.535], [7.408, 9.037, 24.585], [7.407, 5.532, 24.59], [9.279, 4.658, 16.657], [5.965, 9.036, 23.063], [3.298, 9.193, 20.58], [8.53, 2.048, 20.323], [2.157, 2.037, 24.596], [1.805, 8.777, 19.351], [9.778, 0.362, 20.26], [3.328, 1.925, 20.667], [2.158, 9.037, 24.595], [8.997, 0.808, 18.11], [3.302, 7.287, 24.173], [7.08, 0.286, 22.769], [4.55, 3.794, 22.585], [1.83, 0.287, 22.783], [5.778, 2.053, 20.976], [0.717, 2.036, 23.064], [2.263, 2.452, 17.202], [9.621, 7.295, 20.518], [5.285, 5.537, 20.954], [9.849, 9.033, 24.535], [8.554, 7.283, 24.162], [9.627, 3.772, 20.431], [7.406, 2.034, 24.584], [7.314, 2.094, 18.602], [4.624, 7.403, 20.39], [0.716, 9.036, 23.064], [1.507, 5.436, 18.954], [7.08, 3.786, 22.77], [5.821, 9.046, 20.997], [8.429, 5.642, 20.467], [6.418, 7.137, 19.335], [7.076, 7.284, 22.777], [3.302, 3.786, 24.172], [9.849, 5.534, 24.532], [8.553, 3.784, 24.16], [3.72, 0.714, 18.544], [8.612, 9.004, 19.938], [4.6, 5.537, 24.547], [0.599, 3.574, 19.134], [2.157, 5.537, 24.592], [4.616, 3.665, 20.475], [10.143, 2.817, 16.147], [0.58, 5.241, 17.194], [4.602, 9.039, 24.541], [5.963, 5.534, 23.068], [1.431, 2.609, 15.564], [2.488, 9.036, 17.448], [6.859, 9.008, 19.367], [8.665, 4.076, 18.581], [6.795, 2.003, 15.384], [0.925, 0.223, 19.029], [7.132, 5.404, 19.074], [1.356, 8.25, 12.576], [8.619, 2.978, 12.519], [6.29, 6.426, 15.736], [0.509, 5.536, 20.852], [9.684, 8.916, 15.956], [4.854, 7.306, 16.384], [2.439, 0.992, 12.687], [9.206, 4.72, 12.042], [6.109, 3.806, 19.048], [5.329, 5.393, 12.703], [2.206, 6.727, 12.864], [4.124, 9.892, 17.193], [6.543, 0.359, 19.346], [6.163, 1.144, 16.961], [0.378, 7.309, 18.974], [3.051, 4.105, 19.3]]}, "run_times": ["melt and quench of 2 cells with the learned potential PET-MAD, 64 runs (167 atoms): 2,304 to 5,700 s each on 4 vCPUs (AMD EPYC, Intel Xeon).", "r²SCAN relaxation, 128 runs (167 atoms): 124 to 1,288 s each on 16 vCPUs (AMD EPYC, Intel Xeon).", "HSE06 single point, 3 runs (167 atoms): 437 to 602 s each on 16 vCPUs (AMD EPYC)."]}